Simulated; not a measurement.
{"formula": "CuBr", "space_group": "F-43m", "property": "Pockels effect", "method": {"name": "r²SCAN perturbation theory for χ⁽²⁾, the Raman tensors, the Born charges and the vibrations at Γ, in a clamped cell at 0 K and at low optical frequency", "program": "The DFT code, with our own scripts for combining those by Veithen, Gonze and Ghosez's formula", "known_error": "In our only test against measurement of such a halide of Cu, CuCl's r had the wrong sign."}, "notes": ["Copper's filled 3d levels lie too high in r²SCAN, which often makes the gap far too narrow, so the electrons' response may be several times too large.", "A direction in square brackets is a lattice vector's.", "The remaining notes are on the crystal's structure and ground state.", "Another structure of this formula, one from Alexandria in space group I4/m, lies 42 meV per atom below the crystal.", "A real form can lie above another if it is made at high pressure or temperature. DFT can also misrank two forms, as r²SCAN puts rutile above anatase, and hcp Co above bcc.", "r²SCAN binds monovalent Cu in halides too weakly against divalent Cu and the metal, by 0.3 to 0.5 eV for each Cu atom in our tests against measurement. So it makes the real CuCl, CuBr and CuI unstable, and halides with less Cu too stable.", "r²SCAN puts Cu's and Ag's filled d levels too high, so such a compound's gap is typically 1 to 2 eV too narrow, and can close."], "structure": {"cell": {"a": 5.655}, "sites": [["Cu", "4a", 0, 0, 0], ["Br", "4c", 0.25, 0.25, 0.25]], "relaxed_in": "r²SCAN", "starting_structure": "a measured one from the Crystallography Open Database"}, "values": {"largest_r_pm_per_V": null, "largest_n3r_pm_per_V": null, "largest_n3r_over_the_permittivity_along_the_field_pm_per_V": null}, "measured": ["The measured refractive index is 2.116, for light of 589 nm, at room temperature (quoted by Wikipedia).", "An index that is measured with visible or near-infrared light lies above its long-wavelength limit, and the more so the nearer the light is to the gap."], "ground_state": {"method": "r²SCAN", "program": "dft", "energy_above_hull_meV_per_atom": 48, "magnetic_order": "none"}, "notes_on_the_results": {"notes": ["This run failed a check, so its figures are only in these notes, as calculated, and aren't given as values. The crystal has Cu with Cl or Br, and its gap in r²SCAN is under 2 eV. In our tests r²SCAN made the susceptibilities of CuCl and CuBr a quarter larger than HSE06 did, which by Miller's rule doubles χ⁽²⁾.", "The electrons' response keeps r²SCAN's own gap, which is about 0.9 eV on its k-mesh, though a mesh can miss the band edges. The cell is clamped, as above its acoustic resonances, so the part that a piezoelectric strain adds is left out.", "r in pm/V, with its electrons' and its ions' parts in brackets, and x, y and z along a, b and c: r₄₁ = +2.32 (+5.66, −3.34), and symmetry gives the rest.", "The largest coefficient for any polarisation of the light and direction of the field is 2.68 pm/V, for light polarised along [111] and a field along [111]. The clamped permittivity along that field is 7.27.", "Of that coefficient, taken as positive, the electrons give +6.54 pm/V and the ions −3.86. The ions' largest part comes from the vibration at 132 cm⁻¹ (−3.86 pm/V, with its kinetic energy 56% on Cu and 44% on Br).", "The electrons' refractive index n at low frequency is 2.257. A field E changes the refractive index n by −n³rE/2.", "The product n³r reaches 30.8 pm/V, for about the same light and field as r.", "The ratio of n³r to the clamped permittivity along the field reaches 4.24 pm/V, for about the same light and field as r."]}, "run_times": {"this_property": ["r²SCAN DFPT Raman tensors and χ⁽²⁾ with their ground state (2 atoms, 6×6×6 k-mesh, 12×12×12 k-mesh for the density and further k-points of its own for the field's response): 36 s on 16 vCPUs (AMD EPYC).", "r²SCAN DFPT Γ-point phonons, permittivity and Born charges with their ground state (2 atoms, 8×8×8 k-mesh, 11×11×11 k-mesh for the density and further k-points of its own for the field's response): 11 s on 4 vCPUs (AMD EPYC 9R45).", "Together these used 10 vCPU-minutes."]}}